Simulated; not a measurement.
{"formula": "Cu2AlBS4", "space_group": "I-4", "property": "point defect", "of": {"defect": "Ni on Cu's site", "site": ["Cu", "2c", 0, 0.5, 0.25]}, "method": {"name": "r²SCAN supercell at one k-point, searched from several starting structures in PBEsol, corrected for its size, and set against HSE06's band edges", "program": "VASP 6.6.1, with our DFT code for the band edges and the permittivity, and pydefect 0.10.1 for the correction", "known_error": "Twenty-nine levels of Ti to Cu, nearly all in tetrahedral semiconductors, were 0.2 eV from measured ones on average, but both in gaps of over 3.5 eV were 0.8 too high; formation energies were 0.5 eV off for Schottky and Frenkel pairs, nearly all in halides, and a like calculation of neutral oxygen vacancies was 0.8 eV off."}, "notes": ["Where Ni has a partly filled d or f shell, its levels are less sure, since r²SCAN misplaces such a shell.", "The remaining notes are on the crystal's structure and ground state.", "r²SCAN puts Cu's and Ag's filled d levels too high, so such a compound's gap is typically 0.6 to 1.1 eV too narrow, and can close."], "caution": "Some of these results are doubtful; see the notes after them.", "values": {"host_band_gap_eV": 3.0, "stable_charges": [1, 0, -1], "transition_levels": [{"charges": "+1/0", "above_valence_band_eV": 0.69, "below_conduction_band_eV": 2.31}, {"charges": "0/-1", "above_valence_band_eV": 2.18, "below_conduction_band_eV": 0.82}], "formation_energy_with_fermi_level_at_valence_band_top_eV": {"+1": -0.24, "0": 0.45, "-1": 2.63}, "formation_energy_with_fermi_level_in_mid_gap_eV": 0.45, "growth_for_these_energies": {"favours_the_defect": "most", "chemical_potentials_from_elements_at_0_K_eV": {"Ni": -0.29, "Cu": -0.15}, "in_equilibrium_with": ["the phases into which the crystal would decompose, in its place", "solid CuBS₂ from the Materials Project", "solid BS from our own calculations", "solid NiS"]}, "unpaired_electrons": {"+1": 2, "0": 1, "-1": 0}, "capture_of_a_carrier": {"charge_before": -1, "captures": "hole", "zero_phonon_line_eV": 2.18, "relaxation_energy_eV": 0.16, "mean_phonon_energy_meV": 45, "huang_rhys_factor": 3.6, "classical_barrier_to_nonradiative_capture_eV": 6.21, "emission_peak_if_radiative_eV": 2.02, "emission_width_at_300_K_eV": 0.24}}, "structure": {"cell": {"a": 5.122, "c": 9.85}, "sites": [["Cu", "2a", 0, 0, 0], ["Cu", "2c", 0, 0.5, 0.25], ["Al", "2b", 0, 0, 0.5], ["B", "2d", 0, 0.5, 0.75], ["S", "8g", 0.2192, 0.2794, 0.6362]], "relaxed_in": "r²SCAN", "starting_structure": "a calculated one, made by putting other elements into a structure from the Materials Project or the Crystallography Open Database and relaxing it with the learned potential PET-OMat"}, "ground_state": {"method": "r²SCAN", "program": "our DFT code", "energy_above_hull_meV_per_atom": 12, "magnetic_order": "none"}, "notes_on_the_results": {"notes": ["Charges from +3 to −1 were calculated, in a supercell of 48 atoms whose images lie 9.5 Å apart. There, at one mean-value k-point, away from Γ, VASP relaxed 22 defect structures with PBEsol, and then, with r²SCAN, the best at each charge that the defect held. A relaxation stops, often at its first step in the second functional, once it is predicted to gain under 4 meV more in the first or 8 meV in the second, and that gain is counted. One that runs out of steps may have up to 50 meV left. The size correction (after Kumagai and Oba) uses a static permittivity of 8.5. Of two sites it is on the one that is lowest at a charge of +1, by 0.19 eV in PBEsol. Its other charges were started only there, and on another site its levels may differ.", "Aligned by the mean electrostatic potential, HSE06's valence-band top lies 0.76 eV below r²SCAN's, and its conduction-band bottom 0.08 eV above r²SCAN's, whose gap is 2.16 eV with the supercell's settings. Unless it is said below, a deep level stays put while those edges move, so its depth changes by that edge's shift.", "At a charge of +1, with two unpaired electrons and 68% of the atoms' spin on one Ni, it has 4 S at 2.27 to 2.36 Å, where Cu had 4 S at 2.32 Å. At a charge of 0, with one unpaired electron and 82% of the atoms' spin on one Ni, it has 4 S at 2.29 Å, where Cu had 4 S at 2.32 Å. At a charge of −1, it has 4 S at 2.24 Å, where Cu had 4 S at 2.32 Å.", "These energies put the crystal 12 meV per atom above its competing phases of other formulas, which is within the functional's error, so it is taken as level with them, which narrows the chemical potentials' range or fixes them.", "At a charge of −1 the defect can capture a hole from the valence-band top, which frees 2.18 eV. The atoms then move, by 1.1 amu^½ Å in mass-weighted distance, and give 0.16 eV to phonons, so the emission peaks at 2.02 eV. Of that relaxation, 0.06 eV is the correction for the cell's size, mostly for the ions' polarisation beyond it. The motion and its forces are only those within the cell. By the forces that set off that motion, the phonons' mean energy is 45 meV, and so the Huang–Rhys factor is 3.6. That makes the band 0.20 eV wide at half its height in the cold, and 0.24 eV at 300 K. The two states' parabolas cross 6.2 eV up, which is the classical barrier to capture without light. Any error in HSE06's gap passes into these energies. Stiff modes rule the phonons' mean energy, so the Huang–Rhys factor is a lower bound. This isn't the light of a transition within Ni's own d or f shells, which wasn't calculated. In our tests in GaN, this method's emission peaks were 0.15 to 0.9 eV too low.", "With the Fermi level less than 0.24 eV above the valence-band top, or less than 0.37 eV below the conduction-band bottom, its energy is below zero, so it would form until it had pushed the Fermi level back.", "The level (+1/0) lies inside r²SCAN's own valence band, and would leave the gap if it moved with that edge to HSE06's. Only the nearest neighbours are listed, so longer bonds may be left out. HSE06 often makes so wide a gap too narrow, by a few tenths of an eV or, in the widest, by over 2 eV, so levels may lie further from one edge or both than is given, and one just inside the true gap may be missed. The edges' error also passes into the formation energies of charged states, and of those with a shallow or localised carrier."]}, "run_times": {"this_property": ["Our DFT code, r²SCAN single point (8 atoms, 75 k-points): 6 s on 4 vCPUs (AMD EPYC).", "Our DFT code, HSE06 single point with band energies (8 atoms, 75 k-points, bands at 4 k-points): 32 s on 16 vCPUs (AMD EPYC).", "Our DFT code, r²SCAN single point with band energies (8 atoms, 128 k-points, bands at 4 k-points): 6 s on 4 vCPUs (AMD EPYC).", "Our DFT code, r²SCAN DFPT Γ-point phonons, permittivity and Born charges with their ground state (8 atoms, 128 k-points, further k-points of its own for the field's response): 17 s on 16 vCPUs (AMD EPYC).", "pydefect, finite-size charge corrections, 22 runs: 2 to 3 s each on 4 vCPUs (AMD EPYC), summing to 54 s.", "Its runs, timed or not, include those on the perfect crystal, and any on an element, but not those behind its hull of competing phases."]}}